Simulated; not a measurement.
{"formula": "CsMgPO4", "space_group": "P2_1/c", "property": "lattice thermal conductivity", "of": {"temperature_K": 600}, "method": {"name": "the phonons' Boltzmann equation with three-phonon, four-phonon and isotope scattering, and wave-like tunnelling between branches, on forces from r²SCAN", "program": "The DFT code, phono3py 4.13 and FourPhonon 1.3, with our own scripts for the force constants", "known_error": "In our tests near 300 K, some in PBEsol, crystals that were too anharmonic for this method or had imaginary modes came out at 0.3 to 4 times the measured value."}, "notes": ["An element's sites are numbered in the order in which the structure lists them.", "Wavevectors q are in the reciprocal axes of the conventional cell.", "The remaining notes are on the crystal's structure and ground state.", "The gap in r²SCAN is typically 20 to 30% too narrow, by our tests."], "caution": "Some of these results are doubtful; see the notes after them.", "values": {"conductivity_W_per_m_K": null}, "structure": {"cell": {"a": 5.52, "b": 9.015, "c": 11.031, "beta": 119.34}, "sites": [["Cs", "4e", 0.0448, 0.0027, 0.2922], ["Mg", "4e", 0.3381, 0.6799, 0.5815], ["P", "4e", 0.3272, 0.2011, 0.0852], ["O", "4e", 0.0314, 0.2424, 0.4846], ["O", "4e", 0.3328, 0.0314, 0.0857], ["O", "4e", 0.4132, 0.2423, 0.732], ["O", "4e", 0.4716, 0.7385, 0.9625]], "relaxed_in": "r²SCAN", "starting_structure": "a measured one from the Crystallography Open Database"}, "ground_state": {"method": "r²SCAN", "program": "dft", "energy_above_hull_meV_per_atom": 0, "magnetic_order": "none"}, "notes_on_the_results": {"notes": ["The conductivity isn't settled, since at 600 K the calculated widths of its phonons are on average 41.1% of their frequencies, counting none as over 100%, and we trust this perturbation theory only up to 8%. Without four-phonon scattering, whose calculated rates are unsure once they are so high, the mean width would be 8.4%. The fitted force constants give no imaginary phonon.", "The solution itself came to 0.83 W/(m K), as a mean over directions. That and the figures below may be far off, and count as no values. In our tests, crystals that were too anharmonic mostly came out at 0.4 to 0.9 times their measured conductivities, but CuI at 4 times. The force constants were fitted to the forces in 70 randomly displaced supercells, with Born charges found by perturbation theory with r²SCAN.", "By direction, the solution came to 0.82 W/(m K) along a, 0.80 along b and 0.84 along c.", "The heat capacity is 2.13 MJ/(m³ K). In displacements as large as classical thermal motion's, the cubic forces are 21% of the harmonic ones. The strongest bonds set that figure, which says little of a loosely held atom. Over all the modes, most of which carry little heat, the phonons' widths are on average 41.1% of their frequencies, and would be 8.4% without four-phonon scattering. Four-phonon collisions make 53% of the scattering of those that carry the heat.", "Half of the heat is carried by phonons below 233 cm⁻¹, and nine tenths below 605, in a spectrum that reaches 1172 and whose widest gap runs from 667 to 1005. Half is carried by free paths of over 0.20 nm, in modes that hold 11% of the heat capacity. Half is carried by phonons that are faster than 1.4 km/s, and half by those that live longer than 0.18 ps. These medians follow whichever modes still carry the heat, so more scattering can raise them.", "By frequency, in steps of 100 cm⁻¹ from zero, the shares of the heat are 22, 19, 15, 15, 10, 8 and 9%, with 2% above 700. By branch, counted from the lowest at each wavevector, the first 6 carry 10, 5, 1, 0, 0 and 0%, and the other 78 together 83%.", "These are the 8 modes with the largest shares of the heat on this mesh of 225 wavevectors, each with its number of equivalent wavevectors, its frequency, speed and lifetime, and their joint share: branch 1 at q = (0, 0, 1/5), ×2, 17 cm⁻¹, 2.1 km/s, 3.0 ps, 2.4%; branch 1 at q = (1/9, 0, −1/5), ×2, 15 cm⁻¹, 2.2 km/s, 2.2 ps, 1.9%; branch 2 at q = (1/9, 0, −1/5), ×2, 18 cm⁻¹, 2.0 km/s, 1.2 ps, 0.9%; branch 1 at q = (2/9, 0, −1/5), ×2, 28 cm⁻¹, 2.1 km/s, 1.2 ps, 0.7%; branch 1 at q = (1/9, 1/5, −1/5), ×4, 22 cm⁻¹, 2.0 km/s, 0.51 ps, 0.7%; branch 1 at q = (1/9, 0, 0), ×2, 16 cm⁻¹, 2.3 km/s, 0.68 ps, 0.6%; branch 1 at q = (0, 1/5, 1/5), ×4, 19 cm⁻¹, 1.7 km/s, 0.63 ps, 0.6%; branch 2 at q = (1/9, 1/5, −1/5), ×4, 23 cm⁻¹, 2.0 km/s, 0.42 ps, 0.6%. The modes nearest Γ also stand for the longer waves that the mesh misses, so their shares, and those of the lowest frequencies, depend on the mesh. The four-phonon rates are sampled at random, so the lifetime and share of a mode that is scattered mostly that way can be far off.", "It would be 28% higher without four-phonon scattering, the same with one isotope of each element, and the same by relaxation times, which treat every collision as resisting the flow. Tunnelling between modes gives 91% of it, or 0.75 W/(m K), which is left out of the shares of the heat above. In grains of 100 nm, whose walls scatter every phonon, it is 0.83 W/(m K), or 100% as much. That includes 0.75 W/(m K) of tunnelling, which was calculated again with the walls' scattering added to the modes' widths. Of the heat in those grains, tunnelling aside, half is carried below 234 cm⁻¹ and nine tenths below 605, and the lowest three branches carry 15%. With tunnelling, the conductivity within such a grain is 0.82 W/(m K) along a, 0.80 along b and 0.84 along c. Tunnelling isn't calculated again for the mean values without four-phonon scattering and with one isotope of each element, but is held at 0.75 W/(m K).", "By the fitted force constants, the lowest optical mode at Γ is 34 cm⁻¹, with 69% of its kinetic energy on O (27% on O2 and 18% on O3) and 24% on Cs; and the lowest mode of the waves that double the cell, at q = (0, 0, 1/2), is 28 cm⁻¹, with 67% of its kinetic energy on Cs and 21% on O. Under 40 cm⁻¹ the fit can be off by tens of cm⁻¹, and can hide a weak instability. A mode can be low because its atoms are heavy, so these shares needn't show which atom is held most loosely.", "At 600 K its phonons are strongly damped. Heat then also shifts their frequencies, which is left out, and can change the value by a third or more. The widths and the four-phonon share may be too high, and the conductivity too low, since the crystal has stiff bonds, with phonons up to 1172 cm⁻¹, and where such bonds swing, as in a molecular ion, this method can overstate four-phonon scattering.", "A separate calculation of its harmonic spectrum, by frozen waves, found no imaginary mode at its own wavevectors."]}, "run_times": {"this_property": ["Drawing of randomly displaced supercells: 3 s on 4 vCPUs (AMD EPYC).", "r²SCAN single point, 74 runs: from 8 s (84 atoms, 3 k-points) to 31 s (140 atoms, 4 k-points) on 16 vCPUs, summing to 21 min.", "r²SCAN DFPT permittivity and Born charges with their ground state (28 atoms, 24 k-points, further k-points of its own for the field's response): 21 s on 16 vCPUs (AMD EPYC).", "phono3py and FourPhonon, phonon Boltzmann transport with three-phonon scattering and randomly sampled four-phonon processes, after a fit of force constants to given forces (28 atoms, 225 three-phonon q-points): 8.0 min on 16 vCPUs (Intel Xeon).", "Together these used 7.9 vCPU-hours."]}}